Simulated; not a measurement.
{"step": "RhCl(PF3)* → Rh(PF3)* + Cl*", "face": "MnP-type RhSi(011)", "about": "Part of a network of reactions for the thermal atomic layer deposition of RhSi on itself. The slab was cut from the crystal at rev-vdW-DF2's lattice (a = 5.570, b = 3.107, c = 6.393 Å), and is 7.0 Å thick, with its lowest 50% of atoms held and Si outermost. In rev-vdW-DF2 it had the lowest surface energy of 38 endings of 9 low-index faces that aren't polar, each in its smallest cell, at chemical potentials midway between those of the film's equilibria with its two neighbouring solids. In rev-vdW-DF2's tests of this slab with Cl, CO and an adatom, a finer k-mesh than the energies' moved an energy of adsorption by up to 0.02 eV (1.2%), and more held layers by 0.05 eV (3.8%), where the percentages are of those energies' mean size. The film is taken to be this form of the crystal, though it may grow in another, or be amorphous.", "method": "Plane-wave PAW DFT in our DFT code. rev-vdW-DF2 made the structures and vibrations, from starts that learned potentials proposed, and r²SCAN+rVV10, optB88-vdW and RPBE are single points on those structures. optB88-vdW is close kin to rev-vdW-DF2, so their agreement shows little, and RPBE has no dispersion, so it binds large fragments too weakly. A star marks what is adsorbed. Each fragment is alone in its cell on a clean face, where a film that grows is crowded and rough. Energies are electronic, with no zero-point energy unless they say so. The slab is Rh48Si48, with its lowest 48 atoms held, in a cell of 1.58 nm² by 25 Å, with a dipole correction. Its k-mesh is 2×2 shifted for structures and 2×2 shifted for energies, which are extrapolated from a Gaussian smearing of 0.2 eV. Each energy had a search for lower electronic states. rev-vdW-DF2's also tested for a magnet, and the other methods have spin only where it found one. Wavenumbers are with the slab held still, so by the reduced mass the stretch of a bond to one of its atoms is too low, by up to about half where that atom is much the lighter. Reactants and products are each at their lowest found, and apart, from runs that aren't among those timed here. Atoms count as bonded within 1.22 times the sum of their covalent radii plus 0.1 Å, and hollows of different stacking aren't told apart.", "search": "The learned potential PET-MAD began 18 scans and 40 guesses with the bonds half made, and refined the lowest, which it also tried at 24 other places. Another learned potential climbed from 32 copies of the lowest tops. DFT tried 4 of the lowest paths, and a lower one may exist. Moves between sites and conformers are taken to be faster than the step. One calculator jumped between all these structures, which is the likely cause of any warning on its trajectory's energy.", "known_errors": ["Against 15 barriers of small molecules on Ru, Rh, Ir and NiAl, derived from measurements (three are those of functionals that match molecular beams, one of them RPBE), the mean absolute error was 0.41 eV (46% of the mean size) in rev-vdW-DF2, 0.50 (55%) in r²SCAN+rVV10, 0.35 (39%) in optB88-vdW and 0.16 (18%) in RPBE. On average rev-vdW-DF2 put the 7 from the gas 0.56 eV (77%) too low, the 5 splittings on the surface 0.29 eV (31%) too low and the 3 recombinations 0.28 eV (22%) too high. In rev-vdW-DF2, 29 differences between them of over 0.2 eV (0.87 on average) were 58% off, and 86% had the right sign. So rev-vdW-DF2 missed our pass mark (0.2 eV and 25%, with differences under 50% off and 85% right in sign). RPBE met it. Trends between faces are barely tested. No measured case had a halogen, a precursor or a large ligand, or was on Mo or a silicide.", "In all 26 whole reactions that were checked against tabulated enthalpies (of metal halides, carbonyls and RuO₄), all four methods put the way from the gaseous precursor to the film too far uphill, by a mean 1.6 to 1.9 eV a molecule (47% to 57% of the mean size). Their spread doesn't show this error, and how it's shared among the steps is unknown.", "A random 162 steps were searched again on PET-MAD alone, about three times as hard and from another seed. In rev-vdW-DF2 its top was over 0.1 eV lower (about 14% of a typical barrier) in 24, and that much higher in 11. Only 10 of the lower ones were converged saddles that lead to the products, and those were at most 0.5 eV lower.", "As a test of the program alone, VASP made r²SCAN+rVV10 single points on the same structures for 1099 steps of smaller fragments without spin. Its barriers differed from our DFT code's by a mean 0.004 eV (0.6% of their mean size), and by at most 0.03."], "outcome": "The top is a saddle that was converged on DFT's forces, with a negative curvature along its mode. DFT relaxations from its two sides gave the structures before and after it. Those could stop at 0.05 eV/Å, so either may be a shelf and no true minimum.", "top_above_the_reactants_eV": {"rev-vdW-DF2": 0.34, "r²SCAN+rVV10": 0.43, "optB88-vdW": 0.3, "RPBE": 0.25, "range": "0.18 eV, 55% of their mean size (0.13 eV without RPBE)"}, "reaction_energy_eV": {"rev-vdW-DF2": -0.12, "r²SCAN+rVV10": -0.12, "optB88-vdW": -0.16, "RPBE": -0.36, "range": "0.24 eV, 126% of their mean size (0.04 eV without RPBE)", "signs": "agree"}, "rates": {"about": "By transition-state theory, at kT/h over the highest in free energy of the top and the two sides, with no tunnelling, diffusion or count of equivalent paths. Where two fragments meet, a constant is per site, and is to be multiplied by both coverages. The adsorbate's atoms vibrate harmonically on a rigid slab, with imaginary modes and those under 50 cm⁻¹ raised to that, which understates the entropy of what is loosely bound.", "°C": [200, 300, 400], "forward": {"rev-vdW-DF2_zero_point_change_to_the_top_eV": -0.02, "rev-vdW-DF2_prefactor_over_the_top_at_300_°C_per_s": "4.5e+12", "log10_rate_constant_per_s": {"rev-vdW-DF2": [9.2, 9.8, 10.2], "r²SCAN+rVV10": [8.2, 9.0, 9.6], "optB88-vdW": [9.6, 10.2, 10.5], "RPBE": [10.1, 10.6, 10.9], "range": [1.9, 1.6, 1.3], "range_without_RPBE": [1.4, 1.2, 0.9]}}, "backward": {"rev-vdW-DF2_zero_point_change_to_the_top_eV": -0.01, "rev-vdW-DF2_prefactor_over_the_top_at_300_°C_per_s": "2.8e+12", "log10_rate_constant_per_s": {"rev-vdW-DF2": [7.6, 8.5, 9.1], "r²SCAN+rVV10": [6.8, 7.8, 8.5], "optB88-vdW": [7.6, 8.5, 9.1], "RPBE": [6.0, 7.2, 8.0], "range": [1.6, 1.3, 1.1], "range_without_RPBE": [0.8, 0.7, 0.6]}}}, "in_rev-vdW-DF2": {"apart": {"RhCl(PF3)*": "Rh to 4 Rh and 2 Si; Cl to 1 Rh", "Rh(PF3)*": "Rh to 4 Rh and 2 Si", "Cl*": "Cl to 1 Si"}, "along_the_path": {"before": {"eV_against_the_top_on_the_structures_mesh": -0.34, "parting_Rh1–Cl2_Å": 2.38, "bonded": "Rh to 4 Rh and 2 Si; Cl to 1 Rh"}, "top": {"eV_against_the_top_on_the_structures_mesh": 0.0, "parting_Rh1–Cl2_Å": 2.6, "bonded": "Rh to 4 Rh and 2 Si; Cl to 1 Si"}, "after": {"eV_against_the_top_on_the_structures_mesh": -0.5, "parting_Rh1–Cl2_Å": 4.49, "bonded": "Rh to 4 Rh and 2 Si; Cl to 1 Si"}}, "at_the_top": {"bonds_to_the_slab_Å": {"Rh1–Si(s)": [2.32, 2.5], "Rh1–Rh(s)": [2.71, 2.85, 2.88, 3.08], "Cl2–Si(s)": [2.57]}, "own_bonds_Å": {"Rh1–Cl2": 2.6, "Rh1–P4": 2.18, "F3–P4": 1.58, "P4–F5": 1.58, "P4–F6": 1.59}, "bader_charge_e": -0.81, "bader_charges_e": {"Rh1": -0.3, "Cl2": -0.53, "F3": -0.81, "P4": 2.41, "F5": -0.79, "F6": -0.8}, "work_function_eV": {"clean": 4.84, "with_it": 5.22}, "d_band_centre_of_the_bonded_atoms_when_clean_eV": -2.07, "largest_move_of_a_slab_atom_Å": 0.25, "wavenumbers_cm-1": "68i 20 39 44 82 109 117 137 168 193 215 267 344 351 490 799 814 820", "structure_Å": "Rh1 0.00 0.00 1.00; Cl2 -0.28 -2.40 1.96; F3 0.85 2.65 2.75; P4 0.89 1.07 2.68; F5 0.29 0.78 4.11; F6 2.42 0.89 3.07; Si(s) 0.10 0.22 -1.49; Rh(s) 0.25 2.52 -0.74; Rh(s) 0.81 -1.98 -0.92; Rh(s) -1.89 -1.03 -0.64; Rh(s) 2.36 0.61 -0.47; Si(s) -1.72 1.34 0.23; Si(s) 0.46 -4.11 0.19"}}, "run_times": ["a search for a fragment's poses with the learned potential PET-MAD (102 atoms): 679 s on 16 vCPUs (Intel Xeon).", "a search for a step's saddles with the learned potential PET-MAD (102 atoms): 446 s on 16 vCPUs (AMD EPYC).", "rev-vdW-DF2 search for a saddle and its ends in our DFT code, with the learned potential PET-MAD choosing the steps, 2 runs (102 atoms): 870 to 1,025 s each on 16 vCPUs (AMD EPYC).", "rev-vdW-DF2 relaxation of a slab in our DFT code (96 atoms): 34 s on 16 vCPUs (AMD EPYC).", "rev-vdW-DF2 single point on a slab in our DFT code, with a search for lower electronic states, 3 runs (96 to 102 atoms): 30 to 315 s each on 16 vCPUs (AMD EPYC).", "r²SCAN+rVV10 single point on a slab in our DFT code, with a search for lower electronic states, 2 runs (96 to 102 atoms): 138 to 316 s each on 16 vCPUs (AMD EPYC, Intel Xeon).", "optB88-vdW single point on a slab in our DFT code, with a search for lower electronic states, 2 runs (96 to 102 atoms): 26 to 44 s each on 16 vCPUs (AMD EPYC).", "RPBE single point on a slab in our DFT code, with a search for lower electronic states, 2 runs (96 to 102 atoms): 19 to 32 s each on 16 vCPUs (AMD EPYC).", "searches for saddles and their ends with a learned potential, and not DFT (102 atoms): 33 s on one shared H100.", "rev-vdW-DF2 force constants of an adsorbate by finite differences in our DFT code (102 atoms): 622 s on 16 vCPUs (AMD EPYC)."]}